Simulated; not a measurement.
{"formula": "Cs2Ni3Te4", "space_group": "Fmmm", "property": "electric field gradients and quadrupole couplings", "method": {"name": "r²SCAN+rVV10", "program": "our DFT code", "known_error": "In our tests on 74 crystals, 83 quadrupole couplings of various elements lay typically 10% from the measured ones, and within 25% four times in five, though small ones can be far off."}, "notes": ["The gradients are for atoms at rest. Vzz is the tensor's principal value of largest size. A coupling is the size of eQVzz/h, for the isotope's tabulated quadrupole moment Q (Stone, IAEA, INDC(NDS)-0833, 2021). A site's number counts its element's sites in the structure's order.", "Spin–orbit coupling is left out, which can move the gradients at and beside Te. In our tests it moved some heavy elements' by next to nothing, and Bi's in Bi₂Se₃ by over half.", "The remaining notes are on the crystal's structure and ground state.", "Without spin–orbit coupling, a narrow gap in r²SCAN+rVV10 of a compound of Sb, Te, Hg or Tl can be too wide as well as too narrow."], "caution": "Some of these results are doubtful; see the notes after them.", "values": {"sites": {"Cs": {"Vzz_1e21_V_per_m2": 5.52, "asymmetry": 0.9, "Vzz_axis": "along c", "isotope": "133Cs", "quadrupole_coupling_size_MHz": 0.458, "highest_NQR_line_MHz": 0.089}, "Ni1": {"Vzz_1e21_V_per_m2": -9.47, "asymmetry": 0.46, "isotope": "61Ni", "quadrupole_coupling_size_MHz": 37.1, "highest_NQR_line_MHz": 19.2}, "Ni2": {"Vzz_1e21_V_per_m2": -10.5, "asymmetry": 0.37, "isotope": "61Ni", "quadrupole_coupling_size_MHz": 41.1, "highest_NQR_line_MHz": 21.0}, "Te": {"Vzz_1e21_V_per_m2": -3.04, "asymmetry": 0.42}}}, "structure": {"cell": {"a": 6.599, "b": 11.396, "c": 14.622}, "sites": [["Cs", "8i", 0, 0, 0.3517], ["Ni", "4a", 0, 0, 0], ["Ni", "8e", 0.25, 0.25, 0], ["Te", "16m", 0, 0.1669, 0.1111]], "relaxed_in": "r²SCAN+rVV10", "starting_structure": "a calculated one from the Open Quantum Materials Database"}, "ground_state": {"method": "r²SCAN+rVV10", "program": "our DFT code", "energy_above_hull_meV_per_atom": 26, "magnetic_order": "none"}, "notes_on_the_results": {"notes": ["The gradient at Ni1 and Ni2 is less sure than the known error says. In our repeats of gradients over 0.3 × 10²¹ V/m² that passed our other checks, our DFT code's and VASP's sizes differed by over a quarter at 17 of 48 sites of Ni and 12 of 44 of Ir, against 4% of all others.", "Where the asymmetry is near 1, Vzz's sign and axis say little."]}, "run_times": {"this_property": ["Our DFT code, r²SCAN+rVV10 single point with electric field gradients (9 atoms, 189 k-points): 53 s on 4 vCPUs (Intel Xeon)."]}}